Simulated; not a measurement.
{"formula": "RbLi2H3", "space_group": "I4/mmm", "property": "relaxed structure and formation energy", "method": {"name": "r²SCAN", "program": "dft", "known_error": "On compounds other than oxides and halides in our tests, it missed measured formation enthalpies by 0.06 eV per atom and volumes by 1.6% on average. Its competing phases and elements may have used any of our builds. Put on one zero, their energies agreed within 0.13 meV per atom in nine of ten, but about one magnetic run in fifty ended in another state."}, "notes": ["A learned potential took the relaxation's first steps, and DFT finished it. No distortion of lower symmetry was looked for, except any that an order of spins or orbitals brings, so the crystal may be unstable against one.", "The hull is built from a list of measured and predicted phases of these elements, in the same method. Most of those were relaxed by a learned potential and then loosely by DFT, which in a few left the potential's cell as it was.", "The formation energy leaves out zero-point energy, which matters with so much hydrogen.", "A label such as H1 counts that element's sites, in the structure's order.", "The formation energy is relative to bcc Rb, bcc Li and H₂ molecules.", "Our list of phases has no other structure of this formula, so none was compared.", "The gap in r²SCAN is typically 20 to 30% too narrow, by our tests."], "values": {"formation_energy_eV_per_atom": -0.369, "energy_above_hull_meV_per_atom": 29, "cohesive_energy_eV_per_atom": 2.19, "band_gap_eV": 3.41, "gap_is_direct": false, "least_direct_gap_eV": 4.49, "density_g_per_cm3": 2.14, "volume_Å3_per_atom": 13.25, "magnetic_order": "none", "dimensions_of_bonding": 3, "is_polar": false, "nearest_neighbours_Å": {"Li–H": 1.92, "Rb–H": 2.81}, "neighbours": {"Rb": "12 H (4 at 2.81 and 8 at 3.21 Å) and 2 Li at 3.13 Å (Li–Rb–Li 180°) [distorted RbH₁₂ cuboctahedron]", "Li": "5 H (1 at 1.92 and 4 at 2.07 Å) [LiH₅ square pyramid]", "H1": "2 Li at 1.92 Å (180° apart) and 4 Rb at 2.81 Å", "H2": "4 Li at 2.07 Å and 4 Rb at 3.21 Å"}, "shortest_distances_of_other_pairs_Å": {"Li–Li": 3.05, "Rb–Rb": 3.97}, "lowest_mixture_of_other_formulas": [{"formula": "LiH", "space_group": "Fm-3m", "share_of_atoms": 0.667, "formation_energy_eV_per_atom": -0.468, "structure_is_from": "the Materials Project"}, {"formula": "RbH", "space_group": "Fm-3m", "share_of_atoms": 0.333, "formation_energy_eV_per_atom": -0.257, "structure_is_from": "the Materials Project"}], "energy_above_that_mixture_meV_per_atom": 29}, "structure": {"cell": {"a": 3.97, "c": 10.093}, "sites": [["Rb", "2a", 0, 0, 0], ["Li", "4e", 0, 0, 0.3097], ["H", "2b", 0, 0, 0.5], ["H", "4d", 0, 0.5, 0.25]], "relaxed_in": "r²SCAN", "before_relaxation": {"source": "a calculated one from the Alexandria database", "space_group": "I4/mmm", "cell": {"a": 3.956, "c": 10.093}, "sites": [["Rb", "2a", 0, 0, 0], ["Li", "4e", 0, 0, 0.3093], ["H", "2b", 0, 0, 0.5], ["H", "4d", 0, 0.5, 0.25]]}}, "notes_on_the_results": {"notes": ["Through its 5 H, Li shares edges with 4 Li, and corners with 5 Li (Li–H–Li 146 to 180°). That count leaves out Rb.", "The relaxed crystal is itself among the listed phases, one from Alexandria.", "No moments survive from a start with parallel spins.", "The band gap is indirect, from Γ to a point near k = (0.29, 0.29, 1). The least direct gap lies at Γ. Here k is in the reciprocal axes of the conventional cell."]}, "run_times": {"relaxation_and_ground_state": ["The learned potential PET-MAD, first guess at the structure, which DFT may not use (6 atoms): 15 s on 4 vCPUs (Intel Xeon).", "r²SCAN single point (6 atoms, 128 k-points, spin-polarised): 5 s on 4 vCPUs (Intel Xeon).", "r²SCAN relaxation, 2 runs (6 atoms): 8 s (128 k-points, 5 steps) and 11 s (512 k-points, 4 steps) on 4 vCPUs (Intel Xeon).", "r²SCAN single point with band energies, 2 runs (6 atoms, 128 k-points): 6 s (bands at 22 k-points) and 7 s (bands at 87 k-points) on 4 vCPUs (Intel Xeon).", "Together these used 3.5 vCPU-minutes."]}}